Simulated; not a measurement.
{"formula": "In2GaF5", "space_group": "C2/c", "property": "point defect", "of": {"defect": "Mg on Ga's site"}, "method": {"name": "HSE06 supercell at one k-point, with the atoms held where r²SCAN+rVV10 left them after a search in PBEsol, and corrected for its size", "program": "VASP 6.6.1, with our DFT code for the band gap and the permittivities, and pydefect 0.10.1 for the correction", "known_error": "Only two deep acceptors' levels were checked, which were 0.06 and 0.13 eV deeper than measured; it binds localised holes less deeply than our study in r²SCAN, by up to 2 eV in the widest gaps."}, "notes": ["Charges from +1 to −1 were calculated, in a supercell of 80 atoms whose images lie 10.8 Å apart. There, at one mean-value k-point, away from Γ, VASP relaxed eight defect structures with PBEsol, and then, with r²SCAN+rVV10, the best at each charge that the defect held. A relaxation stops, often at its first step in the second functional, once it is predicted to gain under 4 meV more in the first or 8 meV in the second, and that gain is counted. One that runs out of steps may have up to 50 meV left. The size correction (after Kumagai and Oba) uses a static permittivity of 12 to 40 by axis.", "Only the nearest neighbours are listed, so longer bonds may be left out.", "The remaining notes are on the crystal's structure and ground state.", "The gap of a halide in r²SCAN+rVV10 is typically 25 to 35% too narrow, by our tests."], "caution": "Some of these results are doubtful; see the notes after them.", "structure": {"cell": {"a": 17.785, "b": 4.967, "c": 7.229, "beta": 123.61}, "sites": [["In", "8f", 0.1591, 0.5361, 0.5122], ["Ga", "4a", 0, 0, 0], ["F", "4e", 0, 0.8447, 0.25], ["F", "8f", 0.062, 0.3107, 0.1622], ["F", "8f", 0.111, 0.1574, 0.6039]], "relaxed_in": "r²SCAN+rVV10", "starting_structure": "a calculated one from the Alexandria database"}, "values": {"host_band_gap_eV": 2.91, "stable_charges": [0, -1], "further_charges_may_be_stable": true, "transition_levels": [{"charges": "0/-1", "above_valence_band_eV": null, "below_conduction_band_eV": null}]}, "ground_state": {"method": "r²SCAN+rVV10", "program": "our DFT code", "energy_above_hull_meV_per_atom": 35, "magnetic_order": "none"}, "notes_on_the_results": {"notes": ["VASP then ran HSE06 on two of the defect's structures and on the perfect cell, with the atoms held. Those are the states that were stable in r²SCAN or might become so, and the hybrid hasn't tested any other charge. The valence-band top is the perfect cell's highest level, moved by r²SCAN's step from its k-point to the true top, and the gap of 2.9 eV is HSE06's by our DFT code.", "As the Fermi level rises through the gap, the defect's charge goes from 0 to −1. (0/−1) isn't settled: at a charge of 0, the study in r²SCAN, with self-interaction taken out, traps its hole, and the hybrid binds it less than that study does, and by under 0.6 eV if at all, on a structure from that study. It isn't known whether the defect can turn positive.", "Counting from the valence-band top, the study from r²SCAN+rVV10's energies, in the same gap, has (0/−1) at 1.03 eV. That study's energy at a charge of 0 isn't plain r²SCAN's, whose self-interaction tends to spread a carrier. The trapped hole's energy is taken from its orbital, as calculated in the same structure without that carrier.", "At a charge of −1, it has 6 F at 1.93 to 2.02 Å, where Ga had 6 F at 1.85 to 1.96 Å.", "With self-interaction taken out, the study in r²SCAN traps a hole 1.03 eV from the valence-band top, at a charge of 0. Methods can differ by half an eV or more on such a carrier, even on one structure.", "These further numbers aren't settled. A state at a charge of 0 isn't counted, since a carrier is bound less than in r²SCAN with its self-interaction taken out. If it is counted, then by HSE06's own states, at 0 and −1, (0/−1) lies 0.48 eV above the valence-band top.", "No starting structure put a second hole into the first one's distortion, so a state with two may lie lower than any here, which would deepen its level or add one.", "HSE06 often makes so wide a gap too narrow, by a few tenths of an eV or, in the widest, by over 2 eV, so levels may lie further from one edge or both than is given, and one just inside the true gap may be missed.", "The remaining notes are on the crystal's structure and ground state.", "The crystal's relaxation moved far from the starting structure."]}, "run_times": {"this_property": ["Our DFT code, r²SCAN single point (16 atoms, 50 k-points): 10 s on 4 vCPUs (AMD EPYC).", "Our DFT code, r²SCAN single point (16 atoms, 160 k-points): 9 s on 16 vCPUs (AMD EPYC).", "Our DFT code, r²SCAN single point with band energies (16 atoms, 50 k-points, bands at 102 k-points): 12 s on 16 vCPUs (AMD EPYC).", "Our DFT code, r²SCAN single point with band energies, 2 runs (16 atoms, 50 k-points): 13 s (bands at 17 k-points) and 16 s (bands at 31 k-points) on 4 vCPUs (AMD EPYC).", "Our DFT code, HSE06 single point with band energies (16 atoms, 50 k-points, bands at 4 k-points): 2.8 min on 16 vCPUs (AMD EPYC).", "Our DFT code, r²SCAN single point with band energies (16 atoms, 72 k-points, bands at 4 k-points): 13 s on 4 vCPUs (AMD EPYC).", "Our DFT code, r²SCAN DFPT Γ-point phonons, permittivity and Born charges with their ground state (16 atoms, 72 k-points, further k-points of its own for the field's response): 65 s on 16 vCPUs (AMD EPYC).", "pydefect, finite-size charge corrections, 14 runs: 2 to 5 s each on 4 vCPUs (AMD EPYC), summing to 41 s.", "Its runs, timed or not, include those on the perfect crystal, and the semilocal search for the defect's structures."]}}